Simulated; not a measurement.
{"formula": "Mg3ZnO4", "space_group": "Pm-3m", "property": "doping limits", "method": {"name": "r²SCAN supercells of the charged native defects, at one k-point, corrected for their size, and set against HSE06's band edges", "program": "VASP 6.6.1, with our DFT code for the band edges and the permittivity, and pydefect 0.10.1 for the correction", "known_error": "Where two crystals' limits differed by 0.75 eV or more, the one with the lower value had reached the higher measured carrier density in 26 of 26 p-type pairs, mostly against three oxides, and 36 of 47 n-type ones, and in wide gaps the limits can be too hopeful by 0.7 eV or more."}, "notes": ["The limits are from vacancies of Mg, Zn and O; interstitial Mg, Zn and O; the antisites O on Mg, O on Zn, Mg on O and Zn on O. Net charges are in brackets, with any spin. With its electrons paired, each is taken at its usual charges, or, if it has none, at growing charges of both signs, up to one that is too great for it, and beyond 4 only as far as its ions' full charges lead. Unpaired electrons are tried where one of those states has a level for them. A listed state needn't be the defect's stable one anywhere in the gap, and at a high charge may include carriers that the host traps beside it. The supercell has 96 atoms, and its images lie 10.3 Å apart. There, at one mean-value k-point, away from Γ, VASP relaxed 75 defect structures with PBEsol, and then, with r²SCAN, each defect's best at each charge that it held. A relaxation stops, often at its first step in the second functional, once it is predicted to gain under 4 meV more in the first or 8 meV in the second, and that gain is counted. One that runs out of steps may have up to 50 meV left. The size correction (after Kumagai and Oba) uses a static permittivity of 12.3.", "A limit is the Fermi level at which the first of these native defects costs nothing, and says nothing of whether a dopant dissolves or is shallow.", "The remaining notes are on the crystal's structure and ground state.", "The gap in r²SCAN is typically 20 to 30% too narrow, by our tests."], "caution": "Some of these results are doubtful; see the notes after them.", "values": {"host_band_gap_eV": 4.2, "p_type_limit_above_valence_band_eV": -0.25, "n_type_limit_below_conduction_band_eV": 0.79, "growth_for_these_limits": "the best for each doping"}, "structure": {"cell": {"a": 4.223}, "sites": [["Mg", "3c", 0, 0.5, 0.5], ["Zn", "1a", 0, 0, 0], ["O", "1b", 0.5, 0.5, 0.5], ["O", "3d", 0.5, 0, 0]], "relaxed_in": "r²SCAN", "starting_structure": "a calculated one from the Materials Project"}, "ground_state": {"method": "r²SCAN", "program": "our DFT code", "energy_above_hull_meV_per_atom": 22, "magnetic_order": "none"}, "notes_on_the_results": {"notes": ["Aligned by the mean electrostatic potential, HSE06's valence-band top lies 0.97 eV below r²SCAN's, and its conduction-band bottom 0.21 eV above r²SCAN's, whose gap is 3.02 eV with the supercell's settings. The chemical potentials are bounded by the crystal's competing phases, calculated in our DFT code with r²SCAN at 0 K, and by O₂ at 1000 K and 1 bar, with free energies from CODATA and the NIST-JANAF tables. Any lower form of its own formula is ignored. These energies put the crystal 22 meV per atom above its competing phases of other formulas, which is within the functional's error, so it is taken as level with them, which narrows the chemical potentials' range or fixes them.", "p-type limit: −0.25 eV, counted from the valence-band top into the gap, and so inside the band. Only with the Fermi level there would the O vacancy (2+) cost nothing. In a gap this wide, the error in that edge leaves it open whether p-type doping is hindered. This is with chemical potentials, counted from the elements at 0 K, of −4.85 eV for Mg, −2.17 eV for Zn and −1.10 eV for O, in equilibrium with O₂ gas at 1000 K and 1 bar, solid MgO from the Materials Project and solid ZnO from the Materials Project.", "In that growth, with the Fermi level at the valence-band top, the formation energies, in the order in which the donors would pin it, are 0.50 eV for the O vacancy (2+), 5.99 eV for Zn on O (4+), 6.85 eV for Mg on O (4+), 3.82 eV for interstitial Zn (2+), 5.90 eV for Zn on O (3+, spin 1/2), 4.93 eV for interstitial Mg (2+), 2.47 eV for the O vacancy (+, spin 1/2), 8.01 eV for Mg on O (3+, spin 1/2), 6.38 eV for Zn on O (2+), 8.11 eV for O on Zn (2+), 9.49 eV for Mg on O (2+), 7.10 eV for interstitial Zn (+, spin 1/2), 8.53 eV for interstitial Mg (+, spin 1/2), 9.45 eV for Zn on O (+, spin 1/2) and 12.95 eV for Mg on O (+, spin 1/2). Where a defect costs more at a greater charge, by these energies it never takes that charge with the Fermi level in the gap. For a lower form of Mg on O (4+) there is only a rough estimate from PBEsol, by which it would pin the Fermi level later. Around the O vacancy (2+), its 4 nearest Mg (at first 2.11 Å away) move about 0.2 Å outwards, and its 2 nearest Zn (at first 2.11 Å away) move about 0.15 Å outwards.", "n-type limit: 0.79 eV, counted from the conduction-band bottom into the gap. With the Fermi level there, the Zn vacancy (2−) costs nothing. This is with chemical potentials, counted from the elements at 0 K, of −2.67 eV for Mg, 0.00 eV for Zn and −3.27 eV for O, in equilibrium with elemental Zn, solid MgO from the Materials Project and solid ZnO from the Materials Project.", "In that growth, with the Fermi level at the conduction-band bottom, the formation energies, in the order in which the acceptors would pin it, are −1.58 eV for the Zn vacancy (2−), −1.44 eV for the Mg vacancy (2−), 4.35 eV for O on Mg (4−), 4.75 eV for O on Zn (4−), 4.27 eV for O on Mg (3−, spin 1/2), 4.34 eV for O on Zn (3−, spin 1/2), 4.13 eV for O on Mg (2−), 4.15 eV for O on Zn (2−), 4.73 eV for interstitial O (2−), 15.34 eV for Zn on O (4−), 9.32 eV for Zn on O (2−, spin 1), 5.28 eV for interstitial O (−, spin 1/2), 7.04 eV for O on Mg (−, spin 1/2), 7.82 eV for O on Zn (−, spin 1/2), 8.70 eV for Zn on O (−, spin 1/2) and 17.66 eV for Mg on O (2−). Where a defect costs more at a greater charge, by these energies it never takes that charge with the Fermi level in the gap. Around the Zn vacancy (2−), its 6 nearest O (at first 2.11 Å away) move about 0.1 Å outwards.", "HSE06 often falls short in a gap this wide. DD-RSH-CAM, a hybrid whose exact exchange follows the crystal's screening in r²SCAN, puts the band edges 6.2 eV apart, by our DFT code and without spin–orbit coupling. In oxides that is often 0.5 eV or more too wide. With its edges in place of HSE06's, the same defects would give a p-type limit of 1.24 eV and an n-type limit of 1.26 eV. In our tests on four oxides and nitrides, published n-type limits lay within about 0.2 eV of DD-RSH-CAM's, and three p-type ones between the two hybrids'.", "O on Mg (2+), O on Mg (+), O on Zn (4+), O on Zn (+) and O on Zn (3+) are left out, since each doesn't hold that charge here, and takes electrons from the valence band or from distant atoms. Mg on O (4−), Mg on O (−), Mg on O (3−) and Zn on O (3−) are left out, since each doesn't hold that charge here, and gives electrons to the conduction band or to distant atoms. Whether a defect holds a charge was tested only in PBEsol or r²SCAN, so a state that is left out might be held with the Fermi level between r²SCAN's band edge and HSE06's. The p-type limit lies beyond r²SCAN's own band edge, so such a state could pin the Fermi level sooner. A hole or an electron in a wide orbital that is made of a band's own states is taken to move with that band's edge from r²SCAN to HSE06. The formation energies above include that change, which is 3.88 eV for O on Zn (2+) and 0.97 eV for O on Zn (−, spin 1/2)."]}, "run_times": {"this_property": ["Our DFT code, r²SCAN single point (8 atoms, 128 k-points): 4 s on 4 vCPUs (AMD EPYC).", "Our DFT code, HSE06 single point with band energies (8 atoms, 5×5×5 k-mesh, bands at 1 k-point): 11 s on 16 vCPUs (AMD EPYC).", "Our DFT code, r²SCAN single point with band energies (8 atoms, 256 k-points, bands at 4 k-points): 3 s on 4 vCPUs (Intel Xeon 6975P-C).", "Our DFT code, r²SCAN DFPT Γ-point phonons, permittivity and Born charges with their ground state (8 atoms, 128 k-points, further k-points of its own for the field's response): 25 s on 4 vCPUs (Intel Xeon 6975P-C).", "pydefect, finite-size charge corrections, 108 runs: 2 to 4 s each on 4 vCPUs (Intel Xeon), summing to 3.7 min.", "Our DFT code, r²SCAN DFPT permittivity and Born charges with their ground state (8 atoms, 128 k-points, further k-points of its own for the field's response): 9 s on 4 vCPUs (AMD EPYC).", "Our DFT code, RPA@r²SCAN dielectric matrix at one q-point with its ground state (8 atoms, 2×2×2 k-mesh, 676 empty bands, 150 eV screening cutoff): 5 s on 4 vCPUs (AMD EPYC).", "Our DFT code, DD-RSH-CAM single point (8 atoms, 5×5×5 k-mesh): 5 s on 16 vCPUs (AMD EPYC).", "Our DFT code, DD-RSH-CAM's screened stand-in single point with band energies (8 atoms, 5×5×5 k-mesh, bands at 1 k-point): 15 s on 16 vCPUs (AMD EPYC).", "Its runs, timed or not, include those on the perfect crystal, and any on an element, but not those behind its hull of competing phases."]}}